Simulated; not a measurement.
{"formula": "C9H8O4S", "space_group": "P-1", "property": "relaxed structure and formation energy", "method": {"name": "r²SCAN+rVV10", "program": "dft", "known_error": "On molecular and organic crystals with hydrogen in our tests, none with a Hubbard U, it put 14 formation energies 0.1 eV per atom below their measured enthalpies, and made volumes 5% too small, on average. Its competing phases and elements may have used any of our builds. Put on one zero, their energies agreed within 0.13 meV per atom in nine of ten, but about one magnetic run in fifty ended in another state."}, "notes": ["The hull is built from a list of measured and predicted phases of these elements, in the same method. Most of those were relaxed by a learned potential and then loosely by DFT, which in a few left the potential's cell as it was.", "The formation energy leaves out zero-point energy, which matters with so much hydrogen.", "The cohesive energy is relative to free atoms, and not to free molecules.", "An organic compound can lie far above the hull and still keep, since its bonds change only over high barriers.", "The groups are judged by their atoms' distances, and leave out bonds to metals.", "A label such as C1 counts that element's sites, in the structure's order.", "The formation energy is relative to graphite, H₂ molecules, O₂ molecules and orthorhombic S₈.", "Our list of phases has no other structure of this formula, so none was compared.", "In a crystal of molecules, the gap in r²SCAN+rVV10 was typically 35 to 45% narrower than by G₀W₀ in our tests."], "values": {"formation_energy_eV_per_atom": -0.403, "energy_above_hull_meV_per_atom": 179, "cohesive_energy_eV_per_atom": 5.06, "band_gap_eV": 2.59, "gap_is_direct": true, "least_direct_gap_eV": 2.59, "density_g_per_cm3": 1.62, "volume_Å3_per_atom": 9.86, "magnetic_order": "none", "covalent_groups_of_non_metals_per_formula_unit": {"C9H8O4S": 1}, "dimensions_of_bonding": 0, "is_polar": false, "nearest_neighbours_Å": {"H–O": 1.01, "C–H": 1.08, "C–O": 1.23, "C–C": 1.38, "C–S": 1.76}, "neighbours": {"C1, C3, C6 and C7": "1 H at 1.08 Å and 2 C at 1.38 to 1.40 Å (C–C–C 119 to 121°)", "C2": "2 C at 1.40 and 1.42 Å (118° apart) and 1 S at 1.76 Å", "C4": "3 C (1 at 1.40, 1 at 1.42 and 1 at 1.46 Å)", "C5": "2 H at 1.09 and 1.10 Å (107° apart), 1 C at 1.51 Å and 1 S at 1.80 Å (C–C–S 115°)", "C8 and C9": "2 O at 1.23 to 1.32 Å (122 to 124° apart) and 1 C at 1.46 to 1.51 Å", "H1, H2, H3, H4, H6 and H7": "1 C at 1.08 to 1.10 Å", "H5 and H8": "1 O at 1.01 Å, facing 1 O at 1.58 Å (O–H···O 174 to 177°)", "O1 and O2": "1 H at 1.01 Å and 1 C at 1.31 to 1.32 Å", "O3 and O4": "1 C at 1.23 to 1.24 Å", "S": "2 C at 1.76 and 1.80 Å (102° apart)"}, "lowest_mixture_of_other_formulas": [{"formula": "H2O", "space_group": "R-3", "share_of_atoms": 0.545, "formation_energy_eV_per_atom": -1.067, "structure_is_from": "the Materials Project"}, {"formula": "C", "share_of_atoms": 0.409}, {"formula": "S", "share_of_atoms": 0.045}], "energy_above_that_mixture_meV_per_atom": 179}, "measured": ["Measured at an unlisted temperature: a = 5.179 Å, b = 9.297 Å, c = 10.478 Å, α = 69.98°, β = 81.96° and γ = 79.73° (Zhan et al., Acta Crystallographica E, 2009; COD 2223259). The relaxed volume is 6.6% smaller. In the measured cell, the relaxed fractional coordinates put every atom but H within 0.24 Å of its measured place, and every H within 0.31 Å. A measured place of H is often rough, above all where it was found with X-rays, which hardly see H and put it too near the atom that it is bonded to. One C atom's 2 nearest O in the measured crystal lie at a mean of 1.24 Å, and in the relaxed one the same atoms lie at a mean of 1.27 Å. Either the calculation or the measurement may be at fault, since published coordinates are often much less sure than the cell.", "Measured: volume 10.56 Å³/atom (296 K, diffraction)."], "structure": {"cell": {"a": 4.93, "b": 9.193, "c": 10.487, "alpha": 69.69, "beta": 80.23, "gamma": 78.25}, "sites": [["C", "2i", 0.0872, 0.4215, 0.276], ["C", "2i", 0.0892, 0.2974, 0.7901], ["C", "2i", 0.0874, 0.7147, 0.2957], ["C", "2i", 0.0865, 0.4475, 0.8001], ["C", "2i", 0.2469, 0.9794, 0.8264], ["C", "2i", 0.2593, 0.4361, 0.3607], ["C", "2i", 0.2587, 0.584, 0.369], ["C", "2i", 0.2612, 0.4692, 0.8898], ["C", "2i", 0.3555, 0.9956, 0.6797], ["H", "2i", 0.0314, 0.9586, 0.8485], ["H", "2i", 0.0823, 0.3081, 0.2672], ["H", "2i", 0.102, 0.8265, 0.3043], ["H", "2i", 0.3718, 0.8754, 0.8904], ["H", "2i", 0.3023, 0.9407, 0.5266], ["H", "2i", 0.3931, 0.3339, 0.4188], ["H", "2i", 0.3944, 0.6006, 0.4322], ["H", "2i", 0.3697, 0.6166, 0.9539], ["O", "2i", 0.2136, 0.933, 0.6228], ["O", "2i", 0.2356, 0.6136, 0.8922], ["O", "2i", 0.4204, 0.3594, 0.9597], ["O", "2i", 0.4394, 0.9419, 0.3789], ["S", "2i", 0.307, 0.1321, 0.884]], "relaxed_in": "r²SCAN+rVV10", "before_relaxation": {"source": "a measured one from the Crystallography Open Database", "space_group": "P-1", "cell": {"a": 5.179, "b": 9.297, "c": 10.478, "alpha": 69.98, "beta": 81.96, "gamma": 79.73}, "sites": [["C", "2i", 0.0712, 0.4309, 0.2747], ["C", "2i", 0.088, 0.2949, 0.7907], ["C", "2i", 0.0879, 0.7166, 0.2942], ["C", "2i", 0.0935, 0.4421, 0.7996], ["C", "2i", 0.2387, 0.9792, 0.8258], ["C", "2i", 0.2421, 0.446, 0.3583], ["C", "2i", 0.2485, 0.589, 0.3665], ["C", "2i", 0.2658, 0.4636, 0.8907], ["C", "2i", 0.3518, 0.9924, 0.6821], ["H", "2i", 0.0502, 0.9791, 0.8313], ["H", "2i", 0.0667, 0.3341, 0.2682], ["H", "2i", 0.0959, 0.8124, 0.3018], ["H", "2i", 0.3136, 0.8808, 0.887], ["H", "2i", 0.327, 0.931, 0.551], ["H", "2i", 0.3511, 0.3602, 0.4081], ["H", "2i", 0.3638, 0.6, 0.4221], ["H", "2i", 0.373, 0.607, 0.933], ["O", "2i", 0.2172, 0.9526, 0.613], ["O", "2i", 0.2492, 0.6074, 0.8878], ["O", "2i", 0.4109, 0.359, 0.9631], ["O", "2i", 0.4322, 0.966, 0.3612], ["S", "2i", 0.2972, 0.1318, 0.884]]}}, "notes_on_the_results": {"notes": ["DFT reaches this structure both by itself and after a learned potential has taken the relaxation's first steps. No distortion of lower symmetry was looked for, except any that an order of spins or orbitals brings, so the crystal may be unstable against one.", "Its volume ends 7% smaller than in the measured structure from which it began. The calculation leaves out thermal and zero-point expansion.", "The strongest bonds, judged by their lengths, form separate C₉H₈O₄S groups, and the shortest contact between those is H–O at 1.58 Å. Between atoms other than H it is O–O at 2.58 Å.", "No moments survive from a start with parallel spins.", "The band gap is direct, at the zone-boundary point k = (0.5, 0, 0.5). Here k is in the reciprocal axes of the conventional cell."]}, "run_times": {"relaxation_and_ground_state": ["The learned potential PET-MAD, first guess at the structure, which DFT may not use (44 atoms): 34 s on 4 vCPUs (AMD EPYC).", "r²SCAN+rVV10 single point, 2 runs (44 atoms, 24 k-points, spin-polarised): 10 to 12 s each on 16 vCPUs (AMD EPYC).", "r²SCAN+rVV10 relaxation, 5 runs (44 atoms): from 7 s (24 k-points, 2 steps) to 27 s (24 k-points, 15 steps) on 16 vCPUs, summing to 75 s.", "r²SCAN+rVV10 single point with band energies, 3 runs (44 atoms, 24 k-points): from 7 s (bands at 15 k-points) to 18 s (bands at 113 k-points) on 16 vCPUs (AMD EPYC), summing to 35 s.", "Together these used 37 vCPU-minutes."]}}